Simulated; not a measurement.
{"formula": "CuAu2PS4", "space_group": "P1", "property": "orbital make-up of the electronic states", "method": {"name": "r²SCAN, with Löwdin's projections of the states", "program": "our DFT code", "known_error": "In our tests on 61 crystals, our DFT code and VASP agreed within 0.05 eV on a centre and 1 point on a share nine times in ten, but another choice of orbitals often changes a share by 10 to 60% of itself, and typically moves a centre by 0.1 eV, or by 0.3 for an early metal's d and 0.7 for a metal's p."}, "notes": ["Our DFT code projects the states on free atoms' orbitals, made orthogonal by Löwdin's method, and our own script averages over energy, so counts and shares are approximate.", "A shell's centre is the mean energy of the middle 80% of its filled states, over all its element's atoms, and its marks are the means around their 10% and 90% points. Its count includes its share of the bonds, so a formally empty shell has one too.", "Energies are from the valence-band top, and states are counted down to −12 eV, or −17 for P 3p and S 3p. A shell may have gaps between its marks, so its centre is a mean and needn't be a level. Weight in a distant band can pull a mark far out, and the centre too.", "The shares of the highest filled and the lowest empty state are means over any states that are degenerate with them. Those within 0.3 eV can differ, since a flatter band nearby can outweigh that state.", "These states are calculated without spin–orbit coupling, which would split Au 5d.", "The remaining notes are on the crystal's structure and ground state.", "r²SCAN puts Cu's and Ag's filled d levels too high, so such a compound's gap is typically 0.6 to 1.1 eV too narrow, and can close.", "With spin–orbit coupling a gap in r²SCAN is usually too narrow, so it needn't be nearer the real one than the gap without."], "caution": "Some of these results are doubtful; see the notes after them.", "values": {"filled_shells": {"Cu 3d": {"electrons_per_atom": 9.8, "centre_eV": -2.0, "lower_mark_eV": -3.8, "upper_mark_eV": -0.9}, "Au 5d": {"electrons_per_atom": 9.6, "centre_eV": -3.71, "lower_mark_eV": -5.7, "upper_mark_eV": -2.0}, "P 3p": {"electrons_per_atom": 2.8, "centre_eV": null, "lower_mark_eV": null, "upper_mark_eV": -3.4}, "S 3p": {"electrons_per_atom": 4.5, "centre_eV": -4.23, "lower_mark_eV": -7.5, "upper_mark_eV": -1.1}}, "shares_within_0.3_eV_of_the_valence_band_top_percent": {"S 3p": 40, "Au 5d": 32, "Cu 3d": 11, "P 3p": 1, "the rest": 17}, "shares_within_0.3_eV_of_the_conduction_band_bottom_percent": {"S 3p": 25, "P 3p": 14, "Au 5d": 4, "Cu 3d": 2, "the rest": 54}, "shares_of_the_highest_filled_state_percent": {"S 3p": 41, "Au 5d": 35, "Cu 3d": 7, "the rest": 17}, "shares_of_the_lowest_empty_state_percent": {"S 3p": 20, "P 3p": 16, "Au 5d": 4, "Cu 3d": 2, "the rest": 59}}, "structure": {"cell": {"a": 5.914, "b": 5.968, "c": 6.129, "alpha": 118.1, "beta": 116.71, "gamma": 90.58}, "sites": [["Cu", "1a", 0, 0, 0], ["Au", "1a", 0.4802, 0.6387, 0.9466], ["Au", "1a", 0.4966, 0.7229, 0.4809], ["P", "1a", 0.7648, 0.2374, 0.4895], ["S", "1a", 0.0365, 0.5904, 0.6863], ["S", "1a", 0.4127, 0.2654, 0.2027], ["S", "1a", 0.697, 0.1824, 0.7728], ["S", "1a", 0.9074, 0.936, 0.291]], "relaxed_in": "r²SCAN", "starting_structure": "a calculated one from the Alexandria database"}, "ground_state": {"method": "r²SCAN", "program": "our DFT code", "energy_above_hull_meV_per_atom": 57, "magnetic_order": "none"}, "notes_on_the_results": {"notes": ["Part of P 3p lies far down, among the s bands, which pull its lower mark down to −14.6 eV, and can pull its centre too, which comes out at −8.56 eV, so neither is given as a value.", "The rest of the states lies in shells that aren't named, such as most elements' outer s, or in no orbital, as between the atoms. At the conduction-band bottom it is so large that the named shells are a poor description. Most metals' empty p shells aren't projected on, so their neighbours' counts and shares take in part of that weight."]}, "run_times": {"this_property": ["Our DFT code, r²SCAN single point with density of states (8 atoms, 150 k-points, 1,452-point k-mesh for the density of states): 54 s on 16 vCPUs (AMD EPYC)."]}}